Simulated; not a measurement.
{"formula": "Tl2AgPdF6", "space_group": "I4/m", "property": "plasma frequency and Fermi velocity", "method": {"name": "r²SCAN", "program": "The DFT code and BoltzTraP2 26.3.1", "known_error": "In our tests on 28 metals, its plasma frequencies missed the measured ones by 13% in the median and were mostly too high, most of all in the magnets Fe and FeSn, at 1.7 and 2.6 times the measured."}, "notes": ["BoltzTraP2 interpolated the bands from 456 irreducible k-points. The sums over the Fermi surface are at 300 K, without spin–orbit coupling. The plasma frequency is Drude's, unscreened. All electrons are taken to have one mean free path λ, which isn't calculated. Correlations that make electrons heavier are left out.", "These are the figures of the magnetic order that is given, and can change much with that order.", "The remaining notes are on the crystal's structure and ground state.", "Without a U, r²SCAN can turn an insulating oxide or halide with moments into a metal.", "r²SCAN can give a metal moments that are too large, or that the real one lacks, and can choose the wrong order."], "caution": "The crystal's structure or ground state is in some doubt; see the notes after the results.", "structure": {"cell": {"a": 6.113, "c": 8.719}, "sites": [["Tl", "4d", 0, 0.5, 0.25], ["Ag", "2a", 0, 0, 0], ["Pd", "2b", 0, 0, 0.5], ["F", "4e", 0, 0, 0.258], ["F", "8h", 0.247, 0.2816, 0]], "relaxed_in": "r²SCAN", "starting_structure": "a calculated one from the Open Quantum Materials Database"}, "values": {"plasma_frequency_eV": 1.69, "rms_fermi_velocity_1e5_m_per_s": 3.54, "resistivity_times_mean_free_path_1e-16_ohm_m2": 66.1, "lowest_plasma_frequency_eV": 1.65, "highest_plasma_frequency_eV": 1.71, "resistivity_times_mean_free_path_along_best_axis_1e-16_ohm_m2": 65.0, "resistivity_times_mean_free_path_along_worst_axis_1e-16_ohm_m2": 68.4, "spin_polarisation_of_current_percent": 100}, "ground_state": {"method": "r²SCAN", "program": "dft", "energy_above_hull_meV_per_atom": 10, "magnetic_order": "ferromagnetic"}, "notes_on_the_results": {"notes": ["The plasma frequency is 1.71 eV in the ab plane and 1.65 along c, with a root mean square of 1.69.", "The resistivity times λ is 65.0 × 10⁻¹⁶ Ω m² in the ab plane and 68.4 along c, with a harmonic mean of 66.1.", "The mean plasma frequency is 1.69 eV for the majority spin and 0.00 eV for the minority spin, which add in squares. In these sums the two spins have 0.14 and 0.00 states per eV and atom. With one relaxation time, the current's spin polarisation is 100%, in favour of the majority spin.", "The remaining notes are on the crystal's structure and ground state.", "The Pd ions lie on a symmetry axis and, by a rough count from the net moment, may have their d level partly filled, and no run started from a Jahn–Teller distortion that alternates from ion to ion. So r²SCAN could have missed a gap that needs such a distortion, or an order of the orbitals or charges."]}, "run_times": {"this_property": ["r²SCAN single point with band energies, 5 runs (10 atoms, 8×8×8 k-mesh, spin-polarised): from 17 s (bands at 186 k-points) to 42 s (bands at 320 k-points) on 16 vCPUs, summing to 2.1 min.", "BoltzTraP2, band interpolation and Boltzmann transport, 3 runs (10 atoms, 2 bands): from 2 s (67 irreducible k-points) to 3 s (456 irreducible k-points) on 4 vCPUs (AMD EPYC), summing to 7 s.", "Together these used 34 vCPU-minutes."]}}